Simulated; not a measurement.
{"formula": "ZnSiP2", "space_group": "I-42d", "property": "surface energy and band edges", "of": {"face": "(1 1 0)", "termination": "ZnSiP2, with ZnSiP2 at 1.90 Å beneath it as cut"}, "method": {"name": "r²SCAN on a slab, with HSE06 for the band edges that are marked so", "program": "dft", "known_error": "In our tests on ten faces, ionisation energies were on average 0.4 eV off in HSE06 and 0.8 in r²SCAN, and up to 1.1 and 1.7 too low (MgO), and seven faces' affinities 0.3 and 0.4 eV off on average, and up to 0.9 and 1.2; the surface energy is untested."}, "notes": ["The band edges are the crystal's own, and leave out the face's states in the gap.", "The cut breaks 5.0 Si–P (2.26 Å) and 5.0 Zn–P (2.36 Å) bonds per nm², for the two new faces together.", "The slab is bare and stoichiometric. A learned potential (PET-OMat) chose its cut and starting positions, from which r²SCAN relaxed it, with its middle held. A reconstruction may have been missed.", "The remaining notes are on the crystal's structure and ground state.", "The gap in r²SCAN is typically 20 to 30% too narrow, by our tests."], "structure": {"cell": {"a": 5.377, "c": 10.466}, "sites": [["Zn", "4a", 0, 0, 0], ["Si", "4b", 0, 0, 0.5], ["P", "8d", 0.2668, 0.25, 0.125]], "relaxed_in": "r²SCAN", "starting_structure": "a calculated one from the Open Quantum Materials Database", "slab": {"atoms": 40, "thickness_A": 19.0, "surface_cell": {"a": 6.47, "b": 6.47, "gamma": 108.0}}}, "values": {"surface_energy_J_per_m2": 0.98, "ionisation_energy_eV": 5.62, "electron_affinity_eV": 4.07, "ionisation_energy_hse06_eV": 5.9, "electron_affinity_hse06_eV": 3.91, "gap_at_face_eV": 1.0, "empty_surface_states_below_conduction_bottom_eV": 0.56, "tensile_surface_stress_averaged_over_directions_N_per_m": 0.8, "outer_atoms_move_out_from_slab_middle_A": {"P": {"least": 0.1, "greatest": 0.31}, "Zn": -0.38, "Si": -0.44}}, "ground_state": {"method": "r²SCAN", "program": "dft", "energy_above_hull_meV_per_atom": 0, "magnetic_order": "none"}, "run_times": {"this_property": ["The learned potential PET-OMat, first guess at the structure, which DFT may not use (8 atoms): 9 s on 4 vCPUs (Intel Xeon).", "The learned potential PET-OMat, screening and relaxations of candidate slabs, 3 runs (at most 128 atoms): from 67 s (1 face) to 5.2 min (13 faces) on 16 vCPUs (AMD EPYC), summing to 7.5 min.", "r²SCAN relaxation in a fixed cell, 6 runs (cell with vacuum): from 21 s (24 atoms, 9 k-points, 3 steps) to 26 min (64 atoms, 15 k-points, 12 steps) on 16 vCPUs, summing to 33 min.", "r²SCAN single point, 6 runs: from 6 s (16 atoms, 45 k-points) to 37 s (24 atoms, 16 k-points, cell with vacuum) on 4 vCPUs (AMD EPYC), summing to 89 s.", "r²SCAN single point, 14 runs: from 8 s (16 atoms, 126 k-points) to 24 min (80 atoms, 54 k-points, cell with vacuum) on 16 vCPUs, summing to 40 min.", "r²SCAN single point with band energies, 3 runs (cell with vacuum): from 2.1 min (64 atoms, 18 k-points, bands at 18 k-points) to 7.2 min (80 atoms, 8 k-points, bands at 18 k-points) on 16 vCPUs, summing to 11 min.", "r²SCAN single point with band energies (8 atoms, 75 k-points, bands at 1 k-point): 2 s on 4 vCPUs (AMD EPYC).", "HSE06 single point with band energies (8 atoms, 75 k-points, bands at 2 k-points): 15 s on 16 vCPUs (AMD EPYC).", "HSE06 single point, 3 runs (cell with vacuum): from 52 s (24 atoms, 4 k-points) to 23 min (48 atoms, 6 k-points) on 16 vCPUs, summing to 40 min.", "Together these used 35 vCPU-hours.", "These runs were for 5 cuts of its faces together."]}}